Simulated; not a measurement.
{"formula": "NbVO4", "space_group": "P2_1/c", "property": "refractive index and optical absorption", "method": {"name": "r²SCAN+U by independent particles, moved to HSE06's gap, without excitons, local fields, phonons or spin–orbit coupling", "program": "dft", "known_error": "We have no test on magnets, and in our tests on 54 other crystals with direct gaps over 1.2 eV, it missed the refractive index measured below the gap by 3% on average."}, "notes": ["The onsets share the error of HSE06's gap. In our tests on seven magnetic oxides of Ti or V, HSE06's gap was 0.9 to 2.2 eV wider than the measured one.", "Coordinates of k are in the reciprocal axes of the conventional cell.", "The remaining notes are on the crystal's structure and ground state.", "In our tests on oxides, the gap in r²SCAN with a U missed measured ones by 0.5 eV on average, and was about as often too wide as too narrow.", "r²SCAN+U can choose the wrong magnetic order, or give one to a crystal that really has none."], "caution": "Some of these results are doubtful; see the notes after them.", "values": {"refractive_index_at_long_wavelengths": 2.34, "electronic_permittivity": 5.5, "refractive_index_at_589_nm": 2.49, "refractive_index_at_589_nm_by_polarisation": {"at 5° from c": 2.38, "along b": 2.49, "nearly perpendicular to the bc plane": 2.59}, "birefringence_at_long_wavelengths": 0.139, "birefringence_at_589_nm": 0.209, "abbe_number": null, "onset_of_direct_absorption_at_1_per_μm_eV": 2.64, "onset_above_band_gap_eV": 0.03, "onset_of_direct_absorption_at_10_per_μm_eV": 2.76, "direct_absorption_at_589_nm_per_μm": 0, "efficiency_of_an_ideal_solar_cell_0.5_μm_thick_by_direct_absorption_percent": 9.8}, "structure": {"cell": {"a": 7.131, "b": 5.07, "c": 7.421, "beta": 100.64}, "sites": [["Nb", "4e", 0.1799, 0.2453, 0.3552], ["V", "4e", 0.3306, 0.7446, 0.1804], ["O", "4e", 0.0753, 0.5772, 0.1992], ["O", "4e", 0.1924, 0.0814, 0.0771], ["O", "4e", 0.3045, 0.5807, 0.9251], ["O", "4e", 0.4203, 0.0999, 0.8019]], "relaxed_in": "r²SCAN+U (U = 1 eV on V)", "starting_structure": "a calculated one from the Alexandria database"}, "ground_state": {"method": "r²SCAN+U", "program": "dft", "energy_above_hull_meV_per_atom": 7, "magnetic_order": "ferromagnetic"}, "notes_on_the_results": {"notes": ["Every transition is moved up by 1.39 eV, which makes the least direct gap 2.62 eV, as in HSE06. That is also its band gap, to within 0.02 eV.", "The transition across r²SCAN+U's least direct gap, at a point near k = (0.14, 0.08, 0.26), is forbidden or nearly so: its Kane energy 2|p|²/m is under 0.01 eV. No transition at that point up to 3.0 eV higher has a mean Kane energy of 1 eV.", "The polarisations' onsets lie close together: their spread, from where one reaches 1 per μm to where all do, is 0.05 eV.", "Up to 10 eV, the mean ε₂, smoothed by 0.1 eV, has peaks of 2.0 at 2.9 eV, 2.6 at 4.1 eV and 7.4 at 6.8 eV.", "The mean index rises by 0.2146 from 656 to 486 nm, for an Abbe number of 6.9, which doesn't count, since the crystal absorbs at or near those wavelengths.", "Sunlight (AM1.5G) offers 4.9 mA/cm² above the band gap of 2.61 eV, of which a film 500 nm thick on a mirror, with no reflection at its front, absorbs 4.6. With only the radiative loss of a perfect absorber with that gap, a film's efficiency would be 9.8%. That is as uncertain as the absorption near the edge.", "The shift exceeds the gap that it corrects, so the strength of the absorption near the edge is uncertain. Where that absorption is strong, the index is uncertain too, even at long wavelengths. In a magnet one shift for all transitions is crude, and those within an ion's own shell, which colour many such crystals, are missing.", "The remaining notes are on the crystal's structure and ground state.", "The crystal lies 7 meV per atom above another structure of this formula, one from OQMD in space group C2/m."]}, "run_times": {"this_property": ["HSE06 single point with band energies (24 atoms, 24 k-points, bands at 6 k-points, spin-polarised): 80 s on 16 vCPUs (AMD EPYC).", "r²SCAN+U single point with independent-particle optics (24 atoms, 160 k-points, 206 bands, k·p interpolation between the k-points, spin-polarised): 92 s on 16 vCPUs (AMD EPYC).", "r²SCAN+U single point with independent-particle optics (24 atoms, 160 k-points, 1 k-point for the optics, 70 empty bands, spin-polarised): 78 s on 16 vCPUs (AMD EPYC).", "Together these used 67 vCPU-minutes."]}}